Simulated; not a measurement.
{"material": "amorphous Zr₆₃Al₃₇ oxide", "family": "amorphous high-κ oxides", "design": {"base": "Zr", "second": "Al", "second_percent": 37, "third": null, "third_percent": 0, "fourth": null, "fourth_percent": 0, "nitrogen": 0}, "nominal_atomic_percent": {"Al": 13.14, "O": 64.48, "Zr": 22.38}, "method": "One cell of this glass, which learned potentials quenched from the melt and DFT then relaxed. One cell's values scatter about the glass's. Springs kept the hot anions from pairing. So fast a quench leaves more disorder than a real glass has, and the composition may really crystallise or unmix. VASP then calculated the cells in r²SCAN+rVV10 at one k-point, without spin. A cell counts as relaxed if no force is over 0.15 eV/Å. A learned potential proposes how the ions follow a strain or a field, and directions in which it slides are pinned. That can leave one cell's modulus a fifth too high. The moduli are Voigt's averages, an upper bound. Neighbours are counted within 1.32 times the cation's usual distance to its three nearest anions, and their means are over the cations. The mean bond length averages each kind of bond's median. The formation energy is from the elements' crystals and molecules, whose runs had their own cutoff and k-meshes, with no correction. The electrons' responses are plain r²SCAN's. The spectrum is of independent electrons on a finer mesh, with the empty bands raised by HSE06's shift. Tauc's line is fitted where α is 30,000 to 200,000 per cm, and no gap is given where it ends well below the cells' lowest transitions. The index is at 633 nm, from ε∞ in a finite field, with that spectrum's dispersion.", "check_against_measurements": {"summary": "Against measurements on dense films and bulk glasses of oxides and oxynitrides, this method's mean error, and its root-mean-square error in a change, were: density 1% low and 5% (45 cases); Young's modulus 18% low and 21% (29 cases); index 1% high and 3% (34 cases); dielectric constant κ 3% low and 37% (76 cases); Tauc gap 13% low and 23% (31 cases, and 1 with no value). Over amorphous materials of all sorts, they were 1% high and 2% for 50 bond lengths, and 1% high and 13% for 53 coordination numbers. No formation energy or thermal conductivity was compared.", "properties": {"density": {"bar": "met", "least_change_taken_as_resolved": "12%"}, "Young's modulus": {"bar": "missed, with an error in a change of 21% (23% among films), against a bar of 11% and 64% for predicting no change", "least_change_taken_as_resolved": "26%"}, "refractive index": {"bar": "missed, with an error in a change of 4.1% among films, against a bar of 3.5% and 19% for predicting no change", "least_change_taken_as_resolved": "7%"}, "dielectric constant κ": {"bar": "missed, with an error in a change of 37% (45% among films), against a bar of 15% and 90% for predicting no change", "least_change_taken_as_resolved": "57%"}, "Tauc gap": {"bar": "missed, with an error in a change of 23%, against a bar of 9% and 39% for predicting no change", "least_change_taken_as_resolved": "26%"}, "mean bond length": {"bar": "missed, with an error in a change of 2.7% among films, against a bar of 2% and 22% for predicting no change", "least_change_taken_as_resolved": "4%"}, "mean coordination number": {"bar": "missed, with an error in a change of 13% (15% among films), against a bar of 10% and 69% for predicting no change", "least_change_taken_as_resolved": "17%"}}}, "known_limit": "In the comparison with measurements, five of nine films with much La or Zr had a calculated κ of 1.6 to 1.8 times the measured one, though two of LaLuO₃ had a third too little. So a rise in κ that comes from adding either may not be real.", "atoms_in_the_cell": {"Al": 14, "O": 67, "Zr": 23}, "density_g_per_cm3": 4.81, "mean_coordination": 5.865, "mean_bond_length_angstrom": 2.032, "formation_energy_ev_per_atom": -3.51, "static_dielectric_constant": 18.677, "refractive_index": 2.037, "tauc_gap_ev": 5.123, "electronic_dielectric_constant": 4.024, "hse06_gap_between_levels_at_gamma_ev": 4.584, "failures": ["It gave no elastic constants. They came out unstable, which this method's noise can cause."], "structure_from_the_learned_potential": {"cubic_cell_side_angstrom": 10.686, "positions_angstrom": {"Al": [[3.983, 3.629, 6.555], [2.44, 0.534, 2.887], [1.937, 8.678, 1.184], [0.186, 2.21, 2.581], [10.273, 7.287, 0.234], [5.23, 7.802, 1.776], [7.372, 6.657, 6.555], [4.336, 2.471, 1.04], [1.572, 0.994, 10.665], [3.085, 4.177, 9.674], [3.81, 9.199, 4.761], [8.554, 5.842, 2.438], [3.634, 1.551, 8.726], [7.127, 8.403, 3.952]], "O": [[2.779, 5.337, 3.633], [5.052, 0.806, 0.848], [10.255, 10.355, 5.25], [5.864, 3.19, 1.846], [3.888, 8.835, 8.261], [9.301, 10.181, 3.02], [6.093, 5.865, 5.519], [6.768, 5.347, 9.255], [6.175, 2.947, 10.046], [0.303, 1.845, 9.797], [9.259, 3.425, 8.639], [1.478, 6.973, 0.45], [8.554, 7.8, 0.156], [6.014, 7.53, 7.563], [8.288, 7.519, 2.9], [3.061, 1.941, 10.381], [1.233, 3.677, 2.407], [3.278, 5.259, 6.314], [9.676, 2.77, 1.273], [3.517, 8.048, 1.643], [4.671, 3.866, 4.622], [1.731, 9.56, 2.823], [3.422, 7.474, 5.254], [2.267, 9.826, 5.523], [7.043, 10.181, 4.142], [6.469, 9.247, 1.775], [0.082, 10.209, 7.745], [7.617, 1.528, 8.577], [1.177, 1.055, 1.644], [0.371, 5.384, 7.217], [10.162, 5.78, 1.642], [0.349, 8.089, 9.257], [8.037, 10.34, 6.827], [0.688, 4.36, 4.984], [10.658, 7.772, 5.557], [3.27, 5.848, 8.98], [5.381, 8.036, 3.746], [0.947, 6.974, 3.492], [7.893, 7.969, 5.486], [2.369, 0.606, 7.993], [2.877, 2.394, 5.864], [8.197, 2.553, 6.031], [8.845, 0.009, 10.226], [3.549, 3.246, 8.265], [8.501, 7.396, 7.868], [10.61, 2.045, 6.864], [1.976, 9.922, 10.481], [10.577, 8.655, 1.401], [6.808, 1.993, 3.936], [5.726, 3.424, 6.921], [9.445, 2.128, 3.651], [7.887, 4.763, 1.118], [3.995, 10.452, 3.474], [1.393, 4.4, 10.085], [3.501, 2.066, 2.59], [5.463, 5.97, 2.356], [8.102, 4.961, 6.612], [6.63, 9.436, 9.504], [7.519, 0.947, 1.499], [5.733, 7.026, 0.192], [3.947, 4.2, 0.503], [9.986, 5.84, 9.805], [1.937, 7.454, 7.37], [5.139, 0.713, 8.577], [1.382, 1.521, 4.032], [8.054, 4.593, 3.661], [4.997, 9.787, 5.896]], "Zr": [[5.918, 4.924, 0.533], [5.892, 9.81, 7.537], [6.784, 3.808, 5.144], [9.94, 3.873, 6.374], [9.447, 8.814, 6.811], [0.054, 8.899, 3.679], [1.898, 9.316, 8.477], [8.574, 9.58, 1.266], [7.872, 2.903, 2.275], [5.794, 0.441, 2.768], [4.62, 6.071, 4.183], [6.663, 0.748, 10.206], [1.114, 6.229, 8.884], [1.405, 0.795, 6.063], [3.989, 6.973, 7.423], [7.149, 3.54, 8.347], [8.498, 0.748, 4.852], [1.468, 5.681, 2.054], [2.652, 3.296, 4.013], [10.156, 3.917, 10.401], [7.139, 7.441, 9.497], [9.595, 1.093, 8.572], [1.454, 6.276, 5.466]]}}, "structure_relaxed_by_dft": {"cubic_cell_side_angstrom": 10.699, "positions_angstrom": {"Al": [[3.988, 3.636, 6.538], [2.488, 0.595, 2.84], [1.939, 8.687, 1.154], [0.186, 2.237, 2.574], [10.285, 7.277, 0.288], [5.246, 7.851, 1.746], [7.371, 6.642, 6.577], [4.375, 2.475, 0.982], [1.584, 0.997, 10.659], [3.118, 4.154, 9.638], [3.792, 9.199, 4.696], [8.48, 5.885, 2.471], [3.654, 1.508, 8.688], [7.083, 8.421, 4.011]], "O": [[2.778, 5.355, 3.64], [5.069, 0.808, 0.845], [10.263, 10.448, 5.356], [5.883, 3.175, 1.841], [3.88, 8.82, 8.322], [9.385, 10.126, 3.125], [6.103, 5.885, 5.504], [6.791, 5.332, 9.286], [6.117, 2.923, 10.05], [0.309, 1.791, 9.761], [9.261, 3.389, 8.615], [1.492, 6.91, 0.489], [8.585, 7.833, 0.166], [6.024, 7.511, 7.582], [8.092, 7.54, 2.859], [3.088, 1.902, 10.342], [1.207, 3.72, 2.42], [3.273, 5.265, 6.329], [9.702, 2.804, 1.258], [3.539, 8.084, 1.577], [4.668, 3.881, 4.631], [1.834, 9.651, 2.694], [3.432, 7.486, 5.284], [2.082, 9.772, 5.249], [7.036, 10.196, 4.153], [6.455, 9.328, 1.705], [0.075, 10.169, 7.805], [7.616, 1.509, 8.633], [1.195, 1.128, 1.614], [0.357, 5.383, 7.261], [10.112, 5.918, 1.767], [0.37, 8.057, 9.33], [8.027, 10.365, 6.863], [0.673, 4.405, 4.996], [10.673, 7.815, 5.631], [3.301, 5.827, 8.978], [5.324, 8.104, 3.737], [1.032, 7.105, 3.588], [7.866, 7.987, 5.527], [2.422, 0.539, 7.9], [2.881, 2.398, 5.837], [8.209, 2.546, 6.052], [8.862, 10.667, 10.257], [3.555, 3.205, 8.232], [8.525, 7.364, 7.888], [10.664, 2.039, 6.856], [1.984, 9.947, 10.48], [10.642, 8.673, 1.408], [6.826, 2.01, 3.946], [5.728, 3.457, 6.931], [9.458, 2.122, 3.636], [7.869, 4.786, 1.154], [4.029, 10.554, 3.514], [1.415, 4.322, 9.982], [3.509, 2.122, 2.538], [5.449, 5.997, 2.355], [8.097, 4.955, 6.63], [6.644, 9.418, 9.459], [7.58, 0.956, 1.521], [5.758, 7.036, 0.191], [3.957, 4.185, 0.466], [10.025, 5.797, 9.898], [1.935, 7.451, 7.406], [5.167, 0.684, 8.566], [1.391, 1.538, 4.002], [8.059, 4.606, 3.687], [4.876, 9.774, 5.942]], "Zr": [[5.909, 4.938, 0.542], [5.912, 9.81, 7.515], [6.79, 3.814, 5.152], [9.951, 3.874, 6.397], [9.431, 8.809, 6.842], [0.304, 9.063, 3.846], [1.888, 9.292, 8.526], [8.634, 9.57, 1.355], [7.896, 2.922, 2.27], [5.82, 0.478, 2.759], [4.612, 6.091, 4.179], [6.678, 0.663, 10.242], [1.129, 6.21, 8.932], [1.41, 0.816, 6.054], [3.996, 6.989, 7.443], [7.131, 3.514, 8.38], [8.503, 0.753, 4.862], [1.38, 5.736, 2.153], [2.665, 3.316, 3.988], [10.209, 3.84, 10.337], [7.174, 7.427, 9.523], [9.574, 1.03, 8.576], [1.455, 6.288, 5.535]]}}, "run_times": ["melt and quench on the learned potential PET-MAD-S 1.6 (with VASP's single points, to correct its pressure), 6 runs (96 to 104 atoms): 3,573 to 8,776 s each on 4 vCPUs (AMD EPYC, Intel Xeon).", "r²SCAN+rVV10 relaxation in VASP, 6 runs (96 to 104 atoms): 202 to 732 s each on 16 vCPUs (AMD EPYC, Intel Xeon).", "r²SCAN response to a field in VASP, 4 runs (96 to 104 atoms): 701 to 1,409 s each on 16 vCPUs (AMD EPYC, Intel Xeon).", "r²SCAN+rVV10 force constants in VASP, 4 runs (96 to 104 atoms): 381 to 858 s each on 16 vCPUs (AMD EPYC, Intel Xeon).", "r²SCAN+rVV10 elastic constants in VASP, with no result: 1,328 s on 16 vCPUs (AMD EPYC).", "HSE06 levels in VASP, 4 runs (96 to 104 atoms): 124 to 295 s each on 16 vCPUs (AMD EPYC, Intel Xeon).", "r²SCAN optical spectrum in VASP, 4 runs (96 to 104 atoms): 446 to 793 s each on 16 vCPUs (AMD EPYC, Intel Xeon).", "r²SCAN+rVV10 elastic constants in VASP, 5 runs (96 to 104 atoms): 562 to 901 s each on 16 vCPUs (AMD EPYC, Intel Xeon)."]}